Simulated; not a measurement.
{"formula": "LiH2AsO4", "space_group": "Pna2_1", "property": "electric field gradients and quadrupole couplings", "method": {"name": "r²SCAN", "program": "dft", "known_error": "In our tests on 74 crystals, 83 quadrupole couplings of various elements lay typically 10% from the measured ones, and within 25% four times in five, though small ones can be far off."}, "notes": ["The gradients are for atoms at rest. Vzz is the tensor's principal value of largest size. A coupling is the size of eQVzz/h, for the isotope's tabulated quadrupole moment Q (Stone, IAEA, INDC(NDS)-0833, 2021). A site's number counts its element's sites in the structure's order.", "Our tests had no ²H. Where water or a CH₃, NH₃ or NH₄ group turns, a measured coupling is an average, and can be far smaller.", "The remaining notes are on the crystal's structure and ground state.", "The gap in r²SCAN is typically 20 to 30% too narrow, by our tests."], "caution": "Some of these results are doubtful; see the notes after them.", "values": {"sites": {"Li": {"Vzz_1e21_V_per_m2": -0.079, "asymmetry": 0.13, "isotope": "7Li", "quadrupole_coupling_size_MHz": 0.076, "highest_NQR_line_MHz": 0.038}, "H1": {"Vzz_1e21_V_per_m2": 2.2, "asymmetry": 0.16, "isotope": "2H", "quadrupole_coupling_size_MHz": 0.152, "highest_NQR_line_MHz": 0.12}, "H2": {"Vzz_1e21_V_per_m2": 2.18, "asymmetry": 0.19, "isotope": "2H", "quadrupole_coupling_size_MHz": 0.15, "highest_NQR_line_MHz": 0.12}, "As": {"Vzz_1e21_V_per_m2": -8.94, "asymmetry": 0.63, "Vzz_axis": "at 32° to its shortest bond (to O)", "isotope": "75As", "quadrupole_coupling_size_MHz": 67.2, "highest_NQR_line_MHz": 35.8}, "O1": {"Vzz_1e21_V_per_m2": -12.3, "asymmetry": 0.88, "isotope": "17O", "quadrupole_coupling_size_MHz": 7.58, "highest_NQR_line_MHz": 2.04}, "O2": {"Vzz_1e21_V_per_m2": -12.6, "asymmetry": 0.98, "isotope": "17O", "quadrupole_coupling_size_MHz": 7.77, "highest_NQR_line_MHz": 2.06}, "O3": {"Vzz_1e21_V_per_m2": 13.5, "asymmetry": 0.28, "isotope": "17O", "quadrupole_coupling_size_MHz": 8.36, "highest_NQR_line_MHz": 2.47}, "O4": {"Vzz_1e21_V_per_m2": 13.7, "asymmetry": 0.15, "isotope": "17O", "quadrupole_coupling_size_MHz": 8.49, "highest_NQR_line_MHz": 2.54}}}, "structure": {"cell": {"a": 6.401, "b": 7.711, "c": 7.308}, "sites": [["Li", "4a", 0.0182, 0.2148, 0], ["H", "4a", 0.016, 0.8786, 0.0574], ["H", "4a", 0.0168, 0.3633, 0.3276], ["As", "4a", 0.1976, 0.5799, 0.1739], ["O", "4a", 0.0596, 0.0114, 0.5971], ["O", "4a", 0.0785, 0.3808, 0.2001], ["O", "4a", 0.0778, 0.691, 0.0097], ["O", "4a", 0.2191, 0.6864, 0.3694]], "relaxed_in": "r²SCAN", "starting_structure": "a measured one from the Crystallography Open Database"}, "ground_state": {"method": "r²SCAN", "program": "dft", "energy_above_hull_meV_per_atom": 5, "magnetic_order": "none"}, "notes_on_the_results": {"notes": ["By Löwdin's projections, As's p orbital along the axis of Vzz holds 0.65 electrons, and the two across it 0.66 each on average. These counts move charge from anions to cations, so they compare only between sites with like neighbours, and to about 0.03 electron. In our tests an imbalance of under 0.2 electron followed the gradient poorly.", "Where the asymmetry is near 1, Vzz's sign and axis say little."]}, "run_times": {"this_property": ["r²SCAN single point with electric field gradients (32 atoms, 120 k-points): 18 s on 16 vCPUs (AMD EPYC).", "r²SCAN single point (32 atoms, 120 k-points): 22 s on 16 vCPUs (AMD EPYC).", "Together these used 11 vCPU-minutes."]}}